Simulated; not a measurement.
{"subject": "Diffusion of one Pd adatom at a close-packed step of Pt(100)", "series": ["Adatoms at a close-packed step of Pt(100), in which the adatom changes", "Pd adatoms at a close-packed step of metals' fcc (100) faces, in which the substrate's metal changes"], "substrate": "The cell has Pt₈₀ and one adatom, in 11.10 × 12.72 Å at 84°, and is 23.7 Å high. It was cut from the fcc crystal (a = 3.926 Å in r²SCAN+rVV10), with close-packed rows along x, and its lowest 40 atoms are held. The slab is the vicinal (9 1 1) face, whose straight steps have no kinks and lie only four or five rows apart. The clean slab was relaxed in each semilocal method, also from one random shake, which found nothing lower by over 0.02 eV. No other reconstruction was tried, whatever the real face does.", "method": {"r²SCAN+rVV10": "Plane-wave PAW in the DFT code, with a cutoff of 570 eV (the middle of a smooth one), 3 × 3 k-points centred on Γ, Gaussian smearing of 0.15 eV extrapolated to zero, and a dipole correction. Sites and saddles were run without spin, unless a test of each found a lower magnetic state. Each site and saddle is converged to 0.03 eV/Å on DFT's own forces, and each saddle's DFT curvature along its path is negative or nearly zero, unless a doubt says otherwise. Forces had an SCF tolerance of 1e-6 eV an atom, which is looser than the default. Each energy had the default, and the program's search for lower electronic states.", "PBEsol": "Converged in the same way at its own lattice constant (-0.2%), with a cutoff of 420 eV. Its points began at r²SCAN+rVV10's, and it had no search of its own for other sites or paths.", "RPBE": "Converged in the same way at its own lattice constant (+1.7%), with a cutoff of 420 eV. Its points began at r²SCAN+rVV10's, and it had no search of its own for other sites or paths.", "search": "The learned potential PET-MAD-S v1.6.0, corrected to this case's 33 r²SCAN+rVV10 points, proposed the structures. From 25 unlike places it found 4 sites and traced 6 paths between sites, and 1 exchange with one surface atom, of which DFT followed the lowest if it came within about 0.6 eV of the hops. Every energy here is DFT's, but which sites a saddle joins, and the stability of each point in other directions, rest on that corrected potential.", "left_out": "The energies have no zero-point or thermal part, and no spin–orbit coupling. The cell is neutral, and the surface has no defects but those named."}, "known_errors": ["Against 5 measured barriers along steps, r²SCAN+rVV10's median error is 35% (0.27 eV), and against 10 measured Ehrlich–Schwoebel barriers it is 0.15 eV (120% of their mean size), with 0.68 eV the worst. PBEsol's are 39% and 136%, and RPBE's 30% and 98%. Always guessing the median measured value would err by 18% and 0.05 eV (44%), so both miss our marks. It was noticed afterwards that one measured descent probably counts from a trap at the step's brink. Counted so, r²SCAN+rVV10's median error falls to 0.10 eV (85%), which still misses. Real steps have kinks, at which descent can be easier. On flat faces, mostly of metals, r²SCAN+rVV10's barriers have a median error of 26% against 87 measurements, which misses our mark of 20%.", "Against 26 measured adsorption energies of metal atoms, nearly all on metals, r²SCAN+rVV10's median error is 26% (0.53 eV; always guessing the measured median gives 15%), and it binds too strongly in 21. That misses our mark of 10%.", "A harder search from other starts, begun on another potential, was made for 7 random cases of this sort (1 slower one had not ended, and may do worse). It changed none of 27 barriers by over 0.03 eV, and 1 more had a value in only one of the searches. Rearranged structures are only met by chance, and it met one over 0.1 eV below the usual search's lowest in none of those cases.", "In 4 random cases at steps, one more layer with a finer k-mesh and more vacuum changed barriers by a mean of 0.02 eV (4% of their mean size) and at most 0.05 eV, and adsorption energies by a mean of 0.01 eV (1% or less of their mean size) and at most 0.01 eV. It changed one case's Ehrlich–Schwoebel barriers by more, from +0.09 to -0.06 eV by a hop, and from -0.07 to -0.16 by exchange. Wider terraces weren't tried. "], "meanings": "An adsorption energy is from the clean slab and the free atom, and is negative where the atom binds. The terrace's hop runs along the step, between the first and second rows behind the edge's own. A barrier for descending counts from the lowest site at the brink, or from the terrace's if the brink has none. An Ehrlich–Schwoebel barrier is the descent's saddle less that of the terrace's hop. In an exchange the adatom takes the place of an atom of the edge, and pushes it out to the step's foot. Exchange on the terrace and along the foot isn't covered, though on some (100) faces it is the terrace's easier move.", "doubts": ["Some of these results are doubtful; see the notes after them."], "energies_eV": {"barrier for hopping on the terrace": {"r²SCAN+rVV10": 0.85, "PBEsol": 0.914, "RPBE": 0.718}, "barrier for hopping along the step's foot": {"r²SCAN+rVV10": 0.539, "PBEsol": 0.587, "RPBE": 0.455}, "barrier for descending by a hop": {"r²SCAN+rVV10": 1.058, "PBEsol": 1.101, "RPBE": 0.832}, "Ehrlich–Schwoebel barrier, by a hop": {"r²SCAN+rVV10": 0.199, "PBEsol": 0.158, "RPBE": 0.081}, "barrier for descending by exchange": {"r²SCAN+rVV10": 1.18, "PBEsol": 1.288, "RPBE": 1.116}, "Ehrlich–Schwoebel barrier, by exchange": {"r²SCAN+rVV10": 0.321, "PBEsol": 0.345, "RPBE": 0.365}, "energy at the step's foot, from the terrace": {"r²SCAN+rVV10": -0.138, "PBEsol": -0.154, "RPBE": -0.044}, "adsorption energy at the step's foot": {"r²SCAN+rVV10": -4.439, "PBEsol": -4.43, "RPBE": -3.156}}, "agreement_between_methods": ["The barrier for hopping along the step's foot spans 0.132 eV among these 3 methods, or 25% of their mean size.", "The adsorption energy at the step's foot spans 1.283 eV among these 3 methods, or 32% of their mean size.", "Of descent by a hop and descent by exchange, descent by a hop is lower in r²SCAN+rVV10, PBEsol and RPBE.", "They agree on the sign of each energy that more than one of them gives."], "rates_per_second": {"about": "At 25, 100, 250 and 400 °C, for crossing one copy of that saddle from the site that its barrier counts from, by transition-state theory with no tunnelling or recrossing. Every method takes r²SCAN+rVV10's prefactors, which treat the adatom alone, on a held slab, as a quantum harmonic oscillator. The prefactors haven't been checked against measurements, and an error of 0.1 eV in a barrier changes a rate 49-fold at 25 °C and 5.6-fold at 400 °C.", "hopping on the terrace": {"prefactor": "2.7e12, 2.7e12, 2.7e12, 2.7e12 (from vibrations of 3.3, 3.3 and 4.7 THz at the site, and 3.8 and 5.1 THz across the saddle)", "r²SCAN+rVV10": "1.1e-2, 8.9e0, 1.7e4, 1.2e6", "PBEsol": "9.5e-4, 1.2e0, 4.2e3, 3.8e5", "RPBE": "2.0e0, 5.4e2, 3.2e5, 1.1e7", "fastest_over_slowest": "2.1e3, 4.4e2, 77, 29"}, "hopping along the step's foot": {"prefactor": "4.1e12, 4.1e12, 4.0e12, 4.0e12 (from vibrations of 3.2, 3.3 and 4.5 THz at the site, and 2.3 and 5.0 THz across the saddle)", "r²SCAN+rVV10": "3.2e3, 2.1e5, 2.6e7, 3.7e8", "PBEsol": "4.9e2, 4.8e4, 9.0e6, 1.6e8", "RPBE": "8.3e4, 2.9e6, 1.7e8, 1.6e9", "fastest_over_slowest": "1.7e2, 61, 19, 9.7"}, "descending by a hop": {"prefactor": "2.9e12, 2.9e12, 2.9e12, 2.9e12 (from vibrations of 3.3, 3.4 and 4.7 THz at the site, and 3.7 and 5.0 THz across the saddle)", "r²SCAN+rVV10": "3.8e-6, 1.5e-2, 1.9e2, 3.5e4", "PBEsol": "7.2e-7, 4.0e-3, 7.2e1, 1.7e4", "RPBE": "2.5e-2, 1.7e1, 2.8e4, 1.7e6", "fastest_over_slowest": "3.5e4, 4.3e3, 3.9e2, 1.0e2"}, "descending by exchange": {"prefactor": "2.7e12, 2.7e12, 2.7e12, 2.7e12 (assumed to be that for hopping on the terrace, so these rates may be tenfold off or more)", "r²SCAN+rVV10": "3.0e-8, 3.1e-4, 1.1e1, 3.9e3", "PBEsol": "4.5e-10, 1.1e-5, 1.0e0, 6.1e2", "RPBE": "3.7e-7, 2.3e-3, 4.7e1, 1.2e4", "fastest_over_slowest": "8.1e2, 2.1e2, 45, 19"}}, "sites_and_saddles_in_r²SCAN+rVV10": {"terrace site": {"nearest_neighbours_A": "2 Pt at 2.62, 2 Pt at 2.64", "distance_beyond_the_edge's_row_A": -4.1, "height_over_the_edge's_row_A": 1.79, "most_displaced_atom_of_the_slab": "Pt, by 0.09 Å", "adatom's_Bader_charge_e": 0.13, "adatom's_Hirshfeld_moment_muB": 0.0, "change_in_the_work_function_eV": -0.29, "atoms_around_the_adatom_A": "Pd 0.00 0.00 0.00; Pt -1.46 -1.17 -1.83; Pt 1.45 -1.17 -1.84; Pt 1.43 1.66 -1.46; Pt -1.44 1.67 -1.46; Pt 0.00 0.51 -3.52"}, "saddle on the terrace": {"energy_over_the_terrace_site_eV": 0.85, "nearest_neighbours_A": "1 Pt at 2.49, 1 Pt at 2.50", "distance_beyond_the_edge's_row_A": -4.07, "height_over_the_edge's_row_A": 2.06, "most_displaced_atom_of_the_slab": "Pt, by 0.16 Å", "adatom's_Bader_charge_e": 0.15, "adatom's_Hirshfeld_moment_muB": 0.0, "change_in_the_work_function_eV": -0.36, "adatom's_rough_share_of_the_motion_along_the_path": 0.95, "atoms_around_the_adatom_A": "Pd 0.00 0.00 0.00; Pt 0.00 -1.26 -2.14; Pt 0.00 1.79 -1.74; Pt -2.77 -1.11 -2.10; Pt 2.77 -1.11 -2.10; Pt 2.77 1.64 -1.73; Pt -2.77 1.65 -1.73; Pt -1.37 0.52 -3.78; Pt 1.37 0.52 -3.78"}, "site at the brink": {"energy_over_the_terrace_site_eV": -0.01, "nearest_neighbours_A": "2 Pt at 2.61, 2 Pt at 2.64", "distance_beyond_the_edge's_row_A": -1.36, "height_over_the_edge's_row_A": 1.74, "most_displaced_atom_of_the_slab": "Pt, by 0.10 Å", "adatom's_Bader_charge_e": 0.1, "adatom's_Hirshfeld_moment_muB": 0.0, "change_in_the_work_function_eV": -0.31, "atoms_around_the_adatom_A": "Pd 0.00 0.00 0.00; Pt -1.45 -1.15 -1.84; Pt 1.45 -1.15 -1.84; Pt 1.43 1.65 -1.47; Pt -1.43 1.66 -1.47; Pt 0.00 0.60 -3.53"}, "saddle of the descent by a hop": {"energy_over_the_terrace_site_eV": 1.049, "nearest_neighbours_A": "2 Pt at 2.49", "distance_beyond_the_edge's_row_A": 0.64, "height_over_the_edge's_row_A": 1.91, "most_displaced_atom_of_the_slab": "Pt, by 0.17 Å", "adatom's_Bader_charge_e": 0.13, "adatom's_Hirshfeld_moment_muB": 0.0, "change_in_the_work_function_eV": -0.4, "adatom's_rough_share_of_the_motion_along_the_path": 0.98, "atoms_around_the_adatom_A": "Pd 0.00 0.00 0.00; Pt -1.54 -0.32 -1.93; Pt 1.54 -0.31 -1.93; Pt 0.00 1.51 -3.25; Pt 1.40 -3.01 -2.34; Pt -1.40 -3.01 -2.34; Pt 0.00 -1.29 -3.97"}, "saddle of the descent by exchange": {"energy_over_the_terrace_site_eV": 1.171, "nearest_neighbours_A": "1 Pt at 2.52, 1 Pt at 2.54, 1 Pt at 2.55, 1 Pt at 2.72, 1 Pt at 2.97", "distance_beyond_the_edge's_row_A": -0.65, "height_over_the_edge's_row_A": 0.8, "most_displaced_atom_of_the_slab": "Pt, by 1.67 Å, with its neighbours 1 Pt at 2.48, 1 Pd at 2.52, 1 Pt at 2.64, 1 Pt at 2.82 Å", "adatom's_Bader_charge_e": 0.15, "adatom's_Hirshfeld_moment_muB": 0.0, "change_in_the_work_function_eV": -0.16, "adatom's_rough_share_of_the_motion_along_the_path": 0.39, "atoms_around_the_adatom_A": "Pd 0.00 0.00 0.00; Pt -1.06 2.28 -0.10; Pt -0.78 -2.20 -1.01; Pt 2.35 0.77 -0.64; Pt 0.69 -0.24 -2.63; Pt 2.03 -1.93 -0.98; Pt -1.99 -0.25 -2.61; Pt 0.79 2.53 -1.97; Pt -3.42 0.84 -0.67; Pt -2.18 2.57 -2.29; Pt -3.48 -1.95 -1.04"}, "site at the step's foot": {"energy_over_the_terrace_site_eV": -0.138, "nearest_neighbours_A": "2 Pt at 2.63, 2 Pt at 2.69, 1 Pt at 2.78", "distance_beyond_the_edge's_row_A": 2.83, "height_over_the_edge's_row_A": 0.02, "most_displaced_atom_of_the_slab": "Pt, by 0.19 Å", "adatom's_Bader_charge_e": 0.14, "adatom's_Hirshfeld_moment_muB": 0.0, "change_in_the_work_function_eV": -0.15, "atoms_around_the_adatom_A": "Pd 0.00 0.00 0.00; Pt 1.48 -0.99 -1.94; Pt -1.48 -0.99 -1.94; Pt -1.43 1.73 -1.48; Pt 1.43 1.74 -1.48; Pt 0.00 -2.75 -0.44; Pt 0.00 0.56 -3.65; Pt 2.79 -2.80 -0.44; Pt -2.79 -2.81 -0.44"}, "saddle along the step's foot": {"energy_over_the_terrace_site_eV": 0.401, "nearest_neighbours_A": "1 Pt at 2.51, 1 Pt at 2.72, 1 Pt at 2.79, 1 Pt at 2.82", "distance_beyond_the_edge's_row_A": 2.43, "height_over_the_edge's_row_A": 0.44, "most_displaced_atom_of_the_slab": "Pt, by 0.32 Å", "adatom's_Bader_charge_e": 0.15, "adatom's_Hirshfeld_moment_muB": 0.0, "change_in_the_work_function_eV": -0.19, "adatom's_rough_share_of_the_motion_along_the_path": 0.93, "atoms_around_the_adatom_A": "Pd 0.00 0.00 0.00; Pt -0.13 -0.58 -2.44; Pt 1.26 -2.29 -0.78; Pt -0.12 2.15 -1.77; Pt -1.48 -2.26 -0.78; Pt 2.68 -0.45 -2.15; Pt -2.92 -0.46 -2.16; Pt 2.64 2.19 -1.85; Pt -2.89 2.19 -1.87"}}, "clean_surface": {"work_function_eV": {"r²SCAN+rVV10": 5.72, "PBEsol": 5.71, "RPBE": 5.43}}, "free_atom": {"moment_muB": {"r²SCAN+rVV10": 0.0, "PBEsol": 0.0, "RPBE": 0.0}}, "notes_on_the_results": {"doubts": ["For the terrace site, saddle on the terrace, site at the brink, saddle of the descent by a hop, saddle of the descent by exchange, site at the step's foot, saddle along the step's foot and clean slab, the program warned in r²SCAN+rVV10 that it couldn't rule out a lower magnetic state."]}, "run_times": ["r²SCAN+rVV10 relaxation of a bulk metal in the DFT code (1 atoms): 10 s on 8 vCPUs (AMD EPYC).", "r²SCAN+rVV10 relaxation of a clean slab (80 atoms): 2,589 s on 16 vCPUs (AMD EPYC).", "search for sites and paths on the learned potential PET-MAD-S v1.6.0 (81 atoms): 376 s on 8 vCPUs (AMD EPYC).", "r²SCAN+rVV10 single points that steer the search in the DFT code, 8 runs (81 atoms): 16 to 34 s each on one H100.", "search for sites and paths on the learned potential PET-MAD-S v1.6.0, corrected to the DFT points so far, 4 runs (81 atoms): 273 to 468 s each on 8 vCPUs (AMD EPYC, Intel Xeon).", "r²SCAN+rVV10 points that settle a minimum, and its search for lower states, in the DFT code, 4 runs (81 atoms): 93 to 124 s each on one H100.", "r²SCAN+rVV10 points that settle a saddle, and its search for lower states, in the DFT code, 4 runs (81 atoms): 107 to 127 s each on one H100.", "r²SCAN+rVV10 single point of a clean slab, with the search for lower states, in the DFT code (80 atoms): 2,770 s on 16 vCPUs (Intel Xeon 6975P-C).", "r²SCAN+rVV10 states of a free atom in the DFT code (1 atoms): 141 s on 8 vCPUs (AMD EPYC).", "r²SCAN+rVV10 single points for the adatom's vibrations in the DFT code, 6 runs (81 atoms): 29 to 36 s each on one H100.", "PBEsol relaxation of a bulk metal in the DFT code (1 atoms): 7 s on 8 vCPUs (AMD EPYC).", "PBEsol relaxation of a clean slab, 2 runs (80 atoms): 91 to 442 s each on 16 vCPUs (AMD EPYC, Intel Xeon).", "PBEsol single point of a clean slab, with the search for lower states, in the DFT code (80 atoms): 520 s on 16 vCPUs (Intel Xeon).", "PBEsol states of a free atom in the DFT code (1 atoms): 14 s on 8 vCPUs (AMD EPYC).", "PBEsol points that settle a minimum, and its search for lower states, in the DFT code, 3 runs (81 atoms): 29 to 47 s each on one H100.", "PBEsol points that settle a saddle, and its search for lower states, in the DFT code, 4 runs (81 atoms): 36 to 39 s each on one H100.", "RPBE relaxation of a bulk metal in the DFT code (1 atoms): 8 s on 8 vCPUs (AMD EPYC).", "RPBE relaxation of a clean slab, 2 runs (80 atoms): 91 to 524 s each on 16 vCPUs (Intel Xeon, Intel Xeon 6975P-C).", "RPBE single point of a clean slab, with the search for lower states, in the DFT code (80 atoms): 491 s on 16 vCPUs (Intel Xeon).", "RPBE states of a free atom in the DFT code (1 atoms): 18 s on 8 vCPUs (AMD EPYC).", "RPBE points that settle a minimum, and its search for lower states, in the DFT code, 3 runs (81 atoms): 32 to 37 s each on one H100.", "RPBE points that settle a saddle, and its search for lower states, in the DFT code, 4 runs (81 atoms): 32 to 42 s each on one H100."]}